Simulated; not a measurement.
{"formula": "HfZr3O8", "space_group": "P1", "property": "thermal expansion", "method": {"name": "the quasi-harmonic approximation to first order (Grüneisen's relation), by finite displacements in r²SCAN", "program": "The DFT code for the forces and stresses, with our own scripts for the phonons and their sums", "known_error": "In our test of r²SCAN on 31 insulators without moments, mostly simple and all bonded in three dimensions, which left out unsettled results, the mean coefficient near 300 K was typically 9% from the measured one, and nine in ten were within 20%."}, "notes": ["Wavevectors q are in the reciprocal axes of the conventional cell.", "The values leave out spin–orbit coupling.", "The remaining notes are on the crystal's structure and ground state.", "The gap in r²SCAN is typically 20 to 30% too narrow, by our tests."], "structure": {"cell": {"a": 5.062, "b": 5.088, "c": 5.276, "alpha": 89.92, "beta": 89.98, "gamma": 89.85}, "sites": [["Hf", "1a", 0, 0, 0], ["Zr", "1a", 0.0015, 0.4996, 0.5627], ["Zr", "1a", 0.534, 0.9992, 0.501], ["Zr", "1a", 0.5339, 0.4999, 0.0624], ["O", "1a", 0.1996, 0.8585, 0.6688], ["O", "1a", 0.2, 0.3551, 0.8999], ["O", "1a", 0.3337, 0.8597, 0.1672], ["O", "1a", 0.3392, 0.361, 0.4006], ["O", "1a", 0.732, 0.7508, 0.8025], ["O", "1a", 0.7329, 0.2495, 0.7626], ["O", "1a", 0.8059, 0.7519, 0.3005], ["O", "1a", 0.807, 0.2502, 0.261]], "relaxed_in": "r²SCAN", "starting_structure": "an ordered model of a disordered alloy, made by putting other elements into a structure from the Materials Project or the Crystallography Open Database and relaxing it with the learned potential PET-OMat"}, "values": {"mean_linear_expansion_at_300_K_1e-6_per_K": null}, "ground_state": {"method": "r²SCAN", "program": "dft", "energy_above_hull_meV_per_atom": 18, "magnetic_order": "none"}, "notes_on_the_results": {"notes": ["The expansion isn't settled, since its modes vary so much over the zone that these wavevectors don't stand for them, to judge by the learned potentials PET-OMAD and PET-MAD, on structures that the potentials relaxed and DFT didn't. The numbers that follow may be far off, and aren't counted as results. The phonons are frozen waves at 4 special wavevectors, in supercells of up to 48 atoms, with the crystal pulled and pushed by up to 0.8%. As a check, a set that samples the zone more coarsely (4 special wavevectors, in supercells of up to 24 atoms) gives a mean coefficient of 6.9 × 10⁻⁶/K and a mean Grüneisen parameter of 1.52. In one direction the two sets' coefficients differ by up to 0.6 × 10⁻⁶/K. Both sets were chosen from the lattice alone, since none of the learned potentials could guide the choice.", "At 300 K the mean linear coefficient is 7.1 × 10⁻⁶/K: 6.0 along a, 6.8 along b and 8.5 along c. The mean coefficient is 2.8 at 100 K, 5.7 at 200 K, 7.9 at 400 K, 8.3 at 500 K, 8.6 at 700 K, 8.9 at 1000 K and 8.9 at 1300 K, and averages 8.4 from 300 to 1000 K. The modes and the stiffness are kept as at 0 K, so above 300 K a real crystal's coefficient usually rises further than these do.", "At 300 K the coefficient is the mean Grüneisen parameter, 1.58, times the heat capacity, 2.76 J/(K cm³), over three times the bulk modulus, 202.8 GPa by Reuss's bound, all at the volume that zero-point motion gives at 0 K. The first two multiply to the thermal pressure coefficient, by which the pressure rises at fixed volume: 4.35 MPa/K. The full quasi-harmonic approximation, which lets the crystal soften as it swells and here, as a simplification, takes each frequency as a straight line in the strain, gives 7.5 × 10⁻⁶/K, and in insulators tends to overshoot.", "The lowest third of the modes, at 171 cm⁻¹ on average and with 53% of their kinetic energy on Zr, have a Grüneisen parameter of 1.63, and add 3.0 × 10⁻⁶/K to the mean coefficient. For the middle third (352 cm⁻¹, 78% on O) those are 1.79 and 2.8, and for the highest (582 cm⁻¹, 97% on O) 1.17 and 1.3. In the coarser set of wavevectors the parameters differ from these by up to 0.14, and the frequencies by up to 3%. No mode at these wavevectors has a negative Grüneisen parameter.", "In so low a symmetry the expansion's principal directions needn't be the cell's axes. The three principal coefficients are 5.9, 7.0 and 8.6 × 10⁻⁶/K at 300 K. The lowest lies at 21° to a, 69° to b and 89° to c, and the highest at 87° to a, 85° to b and 5° to c. At that rate α changes by −0.01°, β changes by −0.01° and γ changes by −0.04° for each 1000 K.", "Zero-point motion changes the static crystal's volume by +0.66%, and warming to 300 K by a further +0.36%, which makes 11.44 Å³ per atom. That takes the bulk modulus from the static crystal's 210.3 GPa to 198.3. The heat capacity at 300 K is 18.9 J/(K·mol of atoms) at constant volume, and 19.1 at constant pressure.", "The calculated modes' frequencies follow, in cm⁻¹ at the volume of 0 K, with each one's Grüneisen parameter under an even pressure in brackets. At q = (0, 0, 1/4), which stands for 25.0% of the zone: 53 (3.49), 62 (2.45), 106 (3.35), 140 (1.95), 144 (2.47), 149 (2.40), 164 (2.29), 183 (1.46), 189 (1.37), 203 (1.28), 235 (2.25), 269 (2.33), 272 (2.53), 282 (2.37), 288 (2.12), 305 (1.86), 330 (2.24), 331 (2.31), 348 (1.18), 367 (0.98), 374 (0.59), 388 (0.82), 399 (1.05), 438 (1.69), 459 (0.90), 469 (1.41), 497 (0.95), 516 (1.36), 566 (1.27), 573 (1.26), 602 (1.00), 630 (1.35), 662 (1.33), 671 (1.03), 709 (1.48), 720 (1.05). At q = (0, 1/2, 1/4), which stands for 25.0% of the zone: 107 (2.07), 111 (1.70), 121 (1.15), 128 (1.71), 151 (1.82), 170 (0.71), 195 (1.35), 202 (1.14), 213 (1.69), 225 (1.97), 234 (1.79), 238 (1.80), 277 (1.24), 282 (1.51), 291 (1.44), 297 (1.76), 335 (1.97), 341 (2.02), 374 (1.60), 380 (1.58), 387 (2.05), 390 (2.08), 441 (1.53), 444 (1.57), 464 (1.16), 469 (1.18), 498 (1.06), 502 (1.15), 557 (1.57), 561 (1.57), 576 (1.24), 579 (1.27), 679 (0.84), 687 (0.84), 696 (1.00), 701 (1.01). At q = (1/2, 0, 1/4), which stands for 25.0% of the zone: 94 (1.13), 109 (1.71), 123 (1.40), 132 (2.03), 151 (1.25), 172 (0.65), 192 (1.12), 205 (1.47), 220 (1.67), 236 (1.38), 240 (1.38), 244 (1.60), 260 (2.04), 273 (1.24), 287 (2.70), 299 (2.36), 318 (2.24), 328 (3.27), 354 (1.56), 360 (1.17), 395 (1.18), 400 (1.44), 420 (1.30), 434 (1.78), 455 (1.02), 482 (1.03), 498 (1.23), 521 (1.20), 524 (0.85), 552 (1.69), 558 (1.57), 607 (1.29), 633 (0.53), 695 (1.21), 708 (1.07), 763 (1.07). At q = (1/2, 1/2, 1/4), which stands for 25.0% of the zone: 109 (2.19), 115 (1.87), 124 (1.82), 135 (1.95), 145 (1.62), 160 (0.94), 166 (1.48), 180 (1.39), 234 (0.13), 236 (0.10), 252 (0.88), 259 (0.80), 285 (1.97), 292 (1.88), 297 (2.07), 307 (2.23), 363 (2.01), 365 (1.93), 366 (1.95), 370 (2.00), 410 (1.71), 415 (1.70), 454 (2.07), 464 (1.91), 479 (0.84), 486 (0.86), 511 (1.19), 513 (1.18), 524 (1.27), 530 (1.21), 535 (1.15), 538 (1.11), 665 (0.98), 669 (0.96), 709 (1.14), 713 (1.15).", "In DFT the crystal has no imaginary mode at the wavevectors that were calculated for these numbers, at the volume that it has at rest. It is stable throughout the zone in the learned potentials PET-OMAD and PET-MAD, on structures that the potentials relaxed and DFT didn't. Left out are defects, melting and other changes of phase, and any anharmonicity beyond the modes' shift with strain.", "A separate calculation of its harmonic spectrum, by frozen waves, found no imaginary mode at its own wavevectors."]}, "run_times": {"this_property": ["The learned potential PET-OMAD, relaxation, and quasi-harmonic phonons in supercells (12-atom unit cell): 2.8 min on 4 vCPUs (AMD EPYC).", "The learned potential PET-MAD, relaxation, and quasi-harmonic phonons in supercells (12-atom unit cell): 4.3 min on 4 vCPUs (AMD EPYC).", "The learned potential PET-OMat, relaxation, and quasi-harmonic phonons in supercells (12-atom unit cell): 2.9 min on 4 vCPUs (Intel Xeon).", "r²SCAN single point, 1420 runs: from 19 s (12 atoms, 144 k-points) to 49 s (24 atoms, 40 k-points) on 4 vCPUs (AMD EPYC), summing to 13 h.", "r²SCAN single point, 2160 runs: from 9 s (24 atoms, 48 k-points) to 60 s (48 atoms, 24 k-points) on 16 vCPUs, summing to 18 h.", "Together these used 339 vCPU-hours."]}}